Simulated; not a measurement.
{"formula": "Y3Pt3In2Sn", "space_group": "Amm2", "property": "Mössbauer parameters", "of": {"nucleus": "119Sn"}, "method": {"name": "r²SCAN", "program": "dft", "known_error": "In our tests its isomer shifts missed 27 measured ones by 0.12 mm/s on average, and its splittings were typically a quarter off, and too large for tin(II)."}, "notes": ["The parameters are for atoms at rest. Velocities are for the γ ray of 23.87 keV. The splitting has the sign of eQVzz, for the excited level's tabulated quadrupole moment Q of −132 mb (Stone, IAEA, INDC(NDS)-0833, 2021).", "The isomer shift is against CaSnO₃ or SnO₂, from the density at the nucleus by a straight line that is fitted to the measured shifts of 27 sites. How well it ranks similar crystals hasn't been tested.", "Spin–orbit coupling is left out, which can move the gradients at and beside Pt, In and Sn. In our tests it moved some heavy elements' by next to nothing, and Bi's in Bi₂Se₃ by over half."], "structure": {"cell": {"a": 3.881, "b": 13.169, "c": 7.621}, "sites": [["Y", "2a", 0, 0, 0], ["Y", "4d", 0, 0.2043, 0.3936], ["Pt", "2a", 0, 0, 0.5909], ["Pt", "4e", 0.5, 0.166, 0.0969], ["In", "4e", 0.5, 0.1298, 0.7267], ["Sn", "2b", 0.5, 0, 0.3359]], "relaxed_in": "r²SCAN", "starting_structure": "a calculated one from the Open Quantum Materials Database"}, "values": {"sites": {"Sn": {"isomer_shift_mm_per_s": 1.68, "quadrupole_splitting_mm_per_s": 0.65, "Vzz_1e21_V_per_m2": -7.77, "asymmetry": 0.29, "Vzz_axis": "along b"}}}, "ground_state": {"method": "r²SCAN", "program": "dft", "energy_above_hull_meV_per_atom": 0, "magnetic_order": "none"}, "notes_on_the_results": {"notes": ["At Sn, a coarser mesh of k-points changes the quadrupole splitting by 0.05 mm/s.", "By Löwdin's projections, Sn's valence shell holds 1.35 s and 2.96 p electrons, of which the p orbital along the axis of Vzz holds 1.07 electrons, and the two across it 0.95 each on average. These counts move charge from anions to cations, so they compare only between sites with like neighbours, and to about 0.03 electron. In our tests an imbalance of under 0.2 electron followed the gradient poorly. In a few test crystals an s electron was worth about +3.6 mm/s of shift, and a p electron −0.4."]}, "run_times": {"this_property": ["r²SCAN single point with electric field gradients, 2 runs (9 atoms): 22 s (960 k-points) and 41 s (2,048 k-points) on 16 vCPUs (AMD EPYC).", "r²SCAN single point (9 atoms, 480 k-points): 55 s on 4 vCPUs (AMD EPYC).", "Together these used 20 vCPU-minutes."]}}